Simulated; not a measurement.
{"formula": "BaCa5Te6", "space_group": "C2/m", "property": "spin–orbit splittings at the band edges", "method": {"name": "r²SCAN with spin–orbit coupling", "program": "dft", "known_error": "In our tests on 11 semiconductors with no atom heavier than tellurium, r²SCAN's split-off energies were typically 5% under the measured ones (in Carrier and Wei, arXiv:cond-mat/0403409), while its gaps are usually too narrow, and its spin splittings have had only one test against measurement (Sakano et al., arXiv:1205.3005)."}, "notes": ["The bands, and so the gap, were made self-consistent with spin–orbit coupling, with no atom moved.", "The crystal has an inversion, which with time reversal keeps every level twofold, so no band's spins are split.", "Coordinates of k are in the reciprocal axes of the conventional cell.", "The remaining notes are on the crystal's structure and ground state.", "The gap in r²SCAN+rVV10 is typically 20 to 30% too narrow, by our tests.", "With spin–orbit coupling a gap in r²SCAN+rVV10 is usually too narrow, so it needn't be nearer the real one than the gap without."], "values": {"r²SCAN_gap_without_the_coupling_eV": 1.9, "r²SCAN_gap_with_the_coupling_eV": 1.63, "valence_top_at": "Γ", "conduction_bottom_at": "zone-boundary point k = (0.5, 0.5, −0.5)", "valence_split_off_energy_eV": 0.86, "valence_spin_splitting_meV": 0, "valence_spin_splitting_coefficient_α_eV_Å": 0, "conduction_spin_splitting_meV": 0, "conduction_spin_splitting_coefficient_α_eV_Å": 0}, "structure": {"cell": {"a": 7.926, "b": 13.724, "c": 7.918, "beta": 109.57}, "sites": [["Ba", "2a", 0, 0, 0], ["Ca", "2d", 0, 0.5, 0.5], ["Ca", "4g", 0, 0.3323, 0], ["Ca", "4h", 0, 0.1632, 0.5], ["Te", "4i", 0.2622, 0, 0.7416], ["Te", "8j", 0.2391, 0.3257, 0.7414]], "relaxed_in": "r²SCAN+rVV10", "starting_structure": "a calculated one from the Alexandria database"}, "ground_state": {"method": "r²SCAN+rVV10", "program": "dft", "energy_above_hull_meV_per_atom": 25, "magnetic_order": "none"}, "notes_on_the_results": {"notes": ["Without the coupling, the valence edge at Γ has three levels within 19 meV. With it, the second pair of levels there lies 11 meV lower than the first, and the third 862 meV lower. That fits one threefold level which the crystal field has split, with a split-off energy of 857 meV, though the levels' orbitals weren't examined.", "Without the coupling, the conduction edge isn't a threefold level that lies clear of the other bands, so it gets no split-off energy."]}, "run_times": {"this_property": ["r²SCAN single point, 2 runs (12 atoms): 14 s (3×3×3 k-mesh) and 36 s (96 k-points) on 4 vCPUs (AMD EPYC).", "r²SCAN single point with band energies, 2 runs (12 atoms, 3×3×3 k-mesh): 14 s (bands at 52 k-points) and 16 s (bands at 80 k-points) on 16 vCPUs (AMD EPYC).", "r²SCAN single point with band energies (12 atoms, 3×3×3 k-mesh, bands at 26 k-points): 26 s on 4 vCPUs (AMD EPYC).", "r²SCAN+SOC single point with band energies (12 atoms, 3×3×3 k-mesh, with a search for the band edges over many further k-points): 20 s on 16 vCPUs (AMD EPYC).", "Together these used 18 vCPU-minutes."]}}